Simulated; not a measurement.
{"formula": "BaMg2Sn2", "space_group": "P4/nmm", "property": "optical response and colour of a metal", "method": {"name": "r²SCAN", "program": "dft", "known_error": "In our tests on 21 metals, its reflectance near 633 nm missed the measured one by 4 percentage points in the median, but by 19 to 28 in copper, TiN and AuAl₂, and in an earlier test by 38 in VN."}, "notes": ["The spectrum is that of independent particles, without local fields or spin–orbit coupling. The free electrons' damping isn't calculated, but taken as 0.1 eV. The transitions between bands are smeared by 0.1 eV, and their lifetimes, which would smooth peaks and dips, are left out.", "A reflectance is a flat surface's at normal incidence, and the colour is that of its mirror reflection in daylight. They and ε are means over polarisations. The film is free-standing and has that mean ε, and the sunlight is AM1.5G. The sphere is far smaller than the wavelength, and a value for a range is a mean over photon energy.", "The lowest plasmon is taken as the first energy at which ε₁ rises through zero with an ε₂ under 2, or under 5 if that zero is sharp. The strongest peak of energy loss can lie far higher. Over 8 eV ε₁ often grazes zero, so the plasmon can be many eV wide, and another zero could have counted. Its energy hasn't been tested against measurement."], "structure": {"origin_choice": 2, "cell": {"a": 4.918, "c": 24.321}, "sites": [["Ba", "2c", 0.25, 0.25, 0.1287], ["Ba", "2c", 0.25, 0.25, 0.6205], ["Mg", "2a", 0.75, 0.25, 0], ["Mg", "2c", 0.25, 0.25, 0.4342], ["Mg", "4f", 0.75, 0.25, 0.2519], ["Sn", "2b", 0.75, 0.25, 0.5], ["Sn", "2c", 0.25, 0.25, 0.3179], ["Sn", "2c", 0.25, 0.25, 0.8151], ["Sn", "2c", 0.25, 0.25, 0.9341]], "relaxed_in": "r²SCAN", "starting_structure": "a calculated one from the Materials Project"}, "values": {"unscreened_plasma_energy_of_free_electrons_eV": 3.04, "least_unscreened_plasma_energy_over_polarisations_eV": 0.63, "polarisation_of_plasmon_and_onset": "across c", "lowest_plasmon_eV": 11.17, "interband_onset_eV": null, "reflectance_percent": {"450 nm": 50, "550 nm": 52, "633 nm": 50, "650 nm": 49}, "permittivity_at_633_nm": {"ε1": 12, "ε2": 22}, "interband_ε2": {"0.5 eV": 13, "0.75 eV": 7.3, "1 eV": 7.2, "1.25 eV": 12, "1.5 eV": 14, "2 eV": 22, "3 eV": 18, "5 eV": 5.0}, "colour_CIELAB": {"L*": 77, "a*": -1, "b*": 0, "C*": 1}, "sunlight_absorbed_by_an_opaque_piece_percent": 52, "daylight_through_a_10_nm_film_percent": 20, "width_of_hyperbolic_range_eV": 0.24, "absorption_of_a_small_sphere_in_water_um2_per_um3": {"400 to 700 nm": 12, "700 to 1350 nm": 5.1}, "mean_interband_ε2_from_800_to_2500_nm": 9.8}, "ground_state": {"method": "r²SCAN", "program": "dft", "energy_above_hull_meV_per_atom": 0, "magnetic_order": "none"}, "notes_on_the_results": {"notes": ["The free electrons' plasma energy is 3.04 eV (3.7 across c and 0.6 along c). The plasmon is given for light polarised across c, where the crystal conducts best. That polarisation's ε₁ first rises through zero at 0.98 eV, but with an ε₂ of 7.8 that is too damped to count as a plasmon. The lowest zero that is sharp, or has little loss, is the plasmon at 11.17 eV.", "Up to 8 eV, the mean ε₂ of the transitions between bands has a local peak of 22 at 2.2 eV. For light polarised across c, the ε₂ of the transitions between bands is already over 1 at 0.3 eV, the lowest energy that is looked at, so no onset is given. A clear window, in which it stays under 1 just above the plasmon, is looked for only where the plasmon lies under 5 eV.", "At 633 nm, depending on the polarisation, it reflects 48% across c and 54% along c, a contrast of 7 points by the unrounded values.", "Between 0.5 and 5 eV, a small sphere of it in water absorbs with its most prominent peak at 0.93 eV, where its cross-section for each volume is 8.3 μm² per μm³ and ε is −2.0 + 8.0i for the polarisation that absorbs most. By 5 eV that cross-section has risen further, to 99. The sphere's plasmon needs ε₁ near −3.5 and a small ε₂.", "From 0.53 eV to 0.77 eV the crystal is hyperbolic: ε₁ is negative for one polarisation and positive for another, and in both larger in size than ε₂. The loss matters least at 0.57 eV, where ε is −30 + 18i across c and 14 + 8.0i along c. Its lower end is set by the positive ε₁, and just beyond it ε is 12 + 12i along c. Its upper end is set by the negative ε₁, and just beyond it ε is −10 + 10i across c."]}, "run_times": {"this_property": ["r²SCAN single point with independent-particle optics (20 atoms, 98 k-points, 179 empty bands): 68 min on 16 vCPUs (AMD EPYC)."]}}